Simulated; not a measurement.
{"formula": "SnO", "space_group": "Cmce", "property": "phonon spectrum", "method": {"name": "harmonic phonons by finite displacements in r²SCAN+rVV10", "program": "Our DFT code for the forces and phonopy 4.13 for the interpolation, with our own scripts for the force constants and sums", "known_error": "In our tests of r²SCAN, 11 of 136 crystals with a measured structure had an imaginary mode, and in 7 crystals whose lowest mode was at 20i to 73i cm⁻¹, VASP's lay within 9 cm⁻¹ of it."}, "notes": ["The force constants are from frozen waves at 10 distinct wavevectors, on a superlattice that is at least 9 Å across.", "The LO–TO splitting is from Born charges and ε∞ found by perturbation theory in our DFT code with r²SCAN.", "The optical frequencies at Γ are without the shift of the longitudinal modes.", "The zone's boundary is listed only where a wave doubles the cell.", "The dispersion's lines are in the reciprocal axes of the conventional cell, and run from Γ up to the wave that doubles the primitive cell. A point with * is interpolated, which is least sure for the lowest branches, and can make a real mode imaginary. At ζ = 0 the longitudinal modes have their shift for that direction. On a superlattice under 10 Å across, a low mode with * can be off by half or more, as one was in our test of HfVGe.", "A negative frequency is an imaginary one.", "Wavevectors q are in the reciprocal axes of the conventional cell.", "The values leave out spin–orbit coupling.", "The remaining notes are on the crystal's structure and ground state.", "The gap in r²SCAN+rVV10 is typically 20 to 30% too narrow, by our tests."], "caution": "Some of these results are doubtful; see the notes after them.", "structure": {"cell": {"a": 4.509, "b": 5.162, "c": 12.143}, "sites": [["Sn", "8f", 0, 0.1799, 0.1142], ["O", "8f", 0, 0.221, 0.9392]], "relaxed_in": "r²SCAN+rVV10", "starting_structure": "a calculated one from the Materials Project"}, "values": {"has_imaginary_modes": true, "most_imaginary_frequency_cm-1": -197, "most_imaginary_at": "q = (1, 0, 0)", "highest_frequency_cm-1": 576, "optical_frequencies_at_gamma_cm-1": [-53, -28, -14, 12, 18, 43, 45, 90, 91, 202, 205, 296, 296, 335, 341, 371, 372, 444, 471, 479, 572], "highest_longitudinal_frequency_at_gamma_cm-1": 576, "frequencies_at_zone_boundary_cm-1": {"q = (1, 0, 0)": [-197, -178, 87, 92, 94, 94, 96, 97, 100, 101, 134, 136, 190, 195, 276, 286, 338, 351, 352, 359, 444, 448, 462, 474], "q = (1, 0, 1/2)": [-188, -188, 90, 90, 95, 95, 97, 97, 99, 99, 135, 135, 193, 193, 281, 281, 345, 345, 356, 356, 446, 446, 468, 468], "q = (0, 0, 1/2)": [-40, -40, -2, -2, 12, 12, 27, 27, 32, 32, 90, 90, 204, 204, 296, 296, 338, 338, 371, 371, 475, 475, 571, 571], "q = (1/2, 1/2, 0)": [32, 32, 67, 67, 93, 93, 106, 106, 141, 141, 208, 208, 274, 274, 311, 311, 318, 318, 383, 383, 458, 458, 484, 484], "q = (1/2, 1/2, 1/2)": [32, 32, 67, 67, 93, 93, 106, 106, 141, 141, 208, 208, 274, 274, 311, 311, 318, 318, 383, 383, 458, 458, 484, 484]}, "dispersion_cm-1": {"(ζ, 0, 0)": {"ζ = 0": [-28, -14, 0, 0, 0, 12, 17, 43, 45, 90, 91, 202, 205, 296, 296, 335, 341, 371, 372, 392, 444, 471, 479, 572], "ζ = 1/4*": [27, 35, 43, 44, 69, 72, 88, 95, 98, 99, 190, 203, 256, 277, 279, 329, 330, 350, 377, 381, 452, 468, 482, 517], "ζ = 1/2": [62, 70, 75, 77, 92, 100, 115, 116, 129, 139, 199, 200, 250, 255, 286, 287, 312, 312, 380, 387, 449, 460, 461, 471], "ζ = 3/4*": [28, 30, 85, 86, 95, 99, 115, 117, 120, 121, 146, 156, 192, 195, 272, 278, 315, 327, 375, 381, 437, 440, 462, 463], "ζ = 1": [-197, -178, 87, 92, 94, 94, 96, 97, 100, 101, 134, 136, 190, 195, 276, 286, 338, 351, 352, 359, 444, 448, 462, 474]}, "(0, ζ, 0)": {"ζ = 0": [-53, -28, -14, 0, 0, 0, 12, 17, 43, 45, 90, 91, 202, 205, 296, 335, 341, 371, 372, 431, 444, 471, 479, 576], "ζ = 1/4*": [-97, -79, 22, 31, 38, 41, 48, 51, 52, 61, 103, 111, 196, 203, 337, 342, 343, 369, 370, 406, 446, 474, 489, 530], "ζ = 1/2": [-150, -132, 52, 63, 64, 67, 74, 80, 81, 81, 131, 136, 189, 196, 342, 345, 349, 355, 376, 377, 442, 472, 474, 488], "ζ = 3/4*": [-185, -166, 74, 84, 85, 89, 91, 91, 96, 96, 140, 142, 186, 192, 307, 318, 349, 356, 357, 359, 440, 447, 466, 479], "ζ = 1": [-197, -178, 87, 92, 94, 94, 96, 97, 100, 101, 134, 136, 190, 195, 276, 286, 338, 351, 352, 359, 444, 448, 462, 474]}, "(0, 0, ζ)": {"ζ = 0": [-53, -28, -14, 0, 0, 0, 12, 18, 43, 45, 90, 91, 202, 205, 296, 296, 335, 341, 371, 372, 471, 479, 571, 572], "ζ = 1/8*": [-52, -29, -13, 3, 4, 9, 13, 17, 42, 44, 90, 91, 202, 205, 296, 296, 336, 341, 371, 372, 471, 479, 571, 572], "ζ = 1/4*": [-49, -32, -11, 7, 7, 15, 16, 17, 38, 41, 90, 91, 203, 205, 296, 296, 336, 340, 371, 372, 472, 478, 571, 572], "ζ = 3/8*": [-45, -35, -8, 6, 10, 15, 20, 25, 33, 37, 90, 91, 203, 204, 296, 296, 337, 339, 371, 371, 473, 477, 571, 572], "ζ = 1/2": [-40, -40, -2, -2, 12, 12, 27, 27, 32, 32, 90, 90, 204, 204, 296, 296, 338, 338, 371, 371, 475, 475, 571, 571]}}, "density_of_states": {"bin_width_cm-1": 40, "percent_of_modes": [4, 14, 17, 8, 5, 5, 3, 7, 9, 9, 0, 13, 3, 0, 0], "percent_imaginary": 3.0}, "mean_frequency_cm-1": null, "zero_point_energy_meV_per_atom": null, "vibrational_entropy_J_per_K_mol_atoms": null, "isochoric_heat_capacity_J_per_K_mol_atoms": null}, "ground_state": {"method": "r²SCAN+rVV10", "program": "our DFT code", "energy_above_hull_meV_per_atom": 191, "magnetic_order": "none"}, "notes_on_the_results": {"notes": ["There are imaginary modes at 6 of the 10 wavevectors that were calculated. The lowest calculated mode is 197i cm⁻¹ at the zone-boundary point q = (1, 0, 0). It has 96% of its kinetic energy on O, and moves the atoms mostly along a. O moves furthest. So the crystal would distort at 0 K, unless zero-point motion prevents it. Heat can make such a structure stable, which harmonic phonons can't show.", "The sums over the modes don't count as values, since they need every mode to be real. With every imaginary mode, which is 3.0% of all, taken as a real one of the same size, the sums over the zone give a mean frequency of 231 cm⁻¹, a zero-point energy of 42.9 meV per atom, and at 298 K an entropy of 31.1 and a heat capacity of 21.8 J/(K·mol of atoms).", "The remaining notes are on the crystal's structure and ground state.", "The crystal's relaxation began in space group Cmc2_1 with 8 atoms in the primitive cell, and ended within 0.03 Å of the higher symmetry of space group Cmce.", "Another structure of this formula, a measured one (COD 1100021) in space group P4/nmm, lies 152 meV per atom below the crystal."]}, "run_times": {"this_property": ["Our DFT code, r²SCAN+rVV10 single point (8 atoms, 192 k-points): 8 s on 4 vCPUs (AMD EPYC).", "Our DFT code, r²SCAN+rVV10 single point, 47 runs: from 6 s (8 atoms, 192 k-points) to 42 s (32 atoms, 48 k-points) on 16 vCPUs, summing to 13 min.", "Our DFT code, r²SCAN DFPT permittivity and Born charges with their ground state (8 atoms, 128 k-points, 128-point k-mesh for the density and further k-points of its own for the field's response): 24 s on 16 vCPUs (AMD EPYC).", "phonopy, phonon spectrum and thermal properties from given force constants (8 atoms): 2 s on 4 vCPUs (AMD EPYC).", "phonopy, phonon density of states from given force constants (8 atoms): 1 s on 4 vCPUs (AMD EPYC).", "phonopy, phonon dispersion from given force constants (8 atoms): 1 s on 4 vCPUs (AMD EPYC).", "Together these used 3.6 vCPU-hours."]}}